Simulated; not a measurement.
{"formula": "PdAuGa2", "space_group": "C2/m", "property": "electric field gradients and quadrupole couplings", "method": {"name": "r²SCAN", "program": "our DFT code", "known_error": "These runs use's own PAW data, which differ from the ground state's."}, "notes": ["The gradients are for atoms at rest. Vzz is the tensor's principal value of largest size. A coupling is the size of eQVzz/h, for the isotope's tabulated quadrupole moment Q (Stone, IAEA, INDC(NDS)-0833, 2021).", "Spin–orbit coupling is left out, which can move the gradients at and beside Au. In our tests it moved some heavy elements' by next to nothing, and Bi's in Bi₂Se₃ by over half."], "caution": "Some of these results are doubtful; see the notes after them.", "structure": {"cell": {"a": 6.222, "b": 4.139, "c": 5.447, "beta": 90.6}, "sites": [["Pd", "2a", 0, 0, 0], ["Au", "2c", 0, 0, 0.5], ["Ga", "4i", 0.3669, 0, 0.2344]], "relaxed_in": "r²SCAN", "starting_structure": "a calculated one from the Alexandria database"}, "values": {"sites": {"Pd": {"Vzz_1e21_V_per_m2": -8.75, "asymmetry": 0.6, "isotope": "105Pd", "quadrupole_coupling_size_MHz": 140, "highest_NQR_line_MHz": 39.5}, "Au": {"Vzz_1e21_V_per_m2": -31.9, "asymmetry": 0.72, "Vzz_axis": "along c (towards a neighbouring Pd)", "isotope": "197Au", "quadrupole_coupling_size_MHz": 422, "highest_NQR_line_MHz": 228}, "Ga": {"Vzz_1e21_V_per_m2": -5.26, "asymmetry": 0.11, "isotope": "69Ga", "quadrupole_coupling_size_MHz": 21.8, "highest_NQR_line_MHz": 10.9}}}, "ground_state": {"method": "r²SCAN", "program": "our DFT code", "energy_above_hull_meV_per_atom": 69, "magnetic_order": "none"}, "notes_on_the_results": {"notes": ["By Löwdin's projections in our DFT code, Au's d orbitals hold 9.55 electrons, and dxy + dx²−y² − (dxz + dyz)/2 − dz² is +0.05, with z along the axis of Vzz. These counts move charge from anions to cations, so they compare only between sites with like neighbours, and to about 0.03 electron. A positive imbalance makes Vzz more positive, but uneven p orbitals, which aren't counted, often outweigh it.", "The gradient at Pd is what is left of large parts that cancel. In our repeats of gradients over 0.3 × 10²¹ V/m² that passed our other checks, our DFT code's and VASP's sizes differed by over a quarter at 3 of 36 sites of Pd.", "The gradient at Au is less sure than the known error says. Those of linear gold(I) were 11 to 38% too small, and those of square-planar gold(III) up to 1.9 mm/s off, most of all where the measured one is near zero.", "At Pd and Ga, a coarser mesh of k-points may change the gradient by up to a quarter, or by 0.04 × 10²¹ V/m² where it is small."]}, "run_times": {"this_property": ["Our DFT code, r²SCAN single point with electric field gradients (4 atoms, 14,256 k-points): 38 s on 16 vCPUs (Intel Xeon).", "Our DFT code, r²SCAN single point with electric field gradients on a coarser k-mesh as a check (4 atoms, 6,144 k-points): 43 s on 4 vCPUs (Intel Xeon).", "Our DFT code, r²SCAN single point (4 atoms, 3,072 k-points): 19 s on 16 vCPUs (AMD EPYC).", "Together these used 18 vCPU-minutes."]}}